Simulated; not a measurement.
{"formula": "Ba3CrN4", "space_group": "Pnma", "property": "Bader charges", "method": {"name": "r²SCAN, with Bader's analysis of the density", "program": "our DFT code", "known_error": "In our tests on over 100 crystals, our DFT code's and VASP's mean charges of an element differed by 0.01 e in the median, and by about 0.3 e at most, in perchlorates, where our DFT code's match a calculation with all the electrons."}, "notes": ["A Bader charge is not an oxidation state: in a salt it's usually smaller, and in an alloy it also counts how the atoms share the space.", "Our own script averages the atoms' charges, and gives any maximum of the density on a bond between two like atoms of a non-metal or metalloid to those atoms.", "The remaining notes are on the crystal's structure and ground state.", "The gap in r²SCAN is typically 20 to 30% too narrow, by our tests."], "structure": {"cell": {"a": 7.75, "b": 9.554, "c": 7.903}, "sites": [["Ba", "4c", 0.1542, 0.25, 0.0813], ["Ba", "8d", 0.0493, 0.5451, 0.2829], ["Cr", "4c", 0.2212, 0.25, 0.516], ["N", "4c", 0.014, 0.25, 0.4343], ["N", "4c", 0.2083, 0.25, 0.7381], ["N", "8d", 0.1698, 0.5986, 0.9558]], "relaxed_in": "r²SCAN", "starting_structure": "a calculated one from the Alexandria database"}, "values": {"mean_charges_e": {"Ba": 1.4, "Cr": 1.73, "N": -1.48}, "mean_basin_volumes_Å3": {"Ba": 24.0, "Cr": 7.6, "N": 16.7}}, "ground_state": {"method": "r²SCAN", "program": "our DFT code", "energy_above_hull_meV_per_atom": 27, "magnetic_order": "none"}, "notes_on_the_results": {"notes": ["The remaining notes are on the crystal's structure and ground state.", "The crystal lies 27 meV per atom above another structure of this formula, one built by analogy with a form of Sr₃CrN₄, in space group Pbca."]}, "run_times": {"this_property": ["Our DFT code, r²SCAN single point with Bader charges (32 atoms, 72 k-points): 23 s on 16 vCPUs (AMD EPYC)."]}}